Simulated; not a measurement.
{"formula": "Cu2CdGeSe3S", "space_group": "Cm", "property": "point defect", "of": {"defect": "N on S's site"}, "method": {"name": "r²SCAN supercell at one k-point, searched from several starting structures in PBEsol, corrected for its size, and set against HSE06's band edges", "program": "VASP 6.6.1, with our DFT code for the band edges and the permittivity, and pydefect 0.10.1 for the correction", "known_error": "Twenty-four acceptors' levels were 0.26 eV from measured ones on average, and mostly too deep; formation energies were 0.5 eV off for Schottky and Frenkel pairs, nearly all in halides, and a like calculation of neutral oxygen vacancies was 0.8 eV off."}, "notes": ["N₂ is taken as no richer than at 1000 K and 1 bar, and all else is at 0 K.", "Only the nearest neighbours are listed, so longer bonds may be left out.", "The remaining notes are on the crystal's structure and ground state.", "r²SCAN puts Cu's and Ag's filled d levels too high, so such a compound's gap is typically 0.6 to 1.1 eV too narrow, and can close."], "caution": "Some of these results are doubtful; see the notes after them.", "structure": {"cell": {"a": 8.054, "b": 8.074, "c": 6.76, "beta": 126.05}, "sites": [["Cu", "4b", 0, 0.2356, 0], ["Cd", "2a", 0.4869, 0, 0.4781], ["Ge", "2a", 0.9993, 0, 0.4831], ["Se", "2a", 0.6307, 0, 0.2102], ["Se", "4b", 0.1311, 0.2315, 0.757], ["S", "2a", 0.0929, 0, 0.2239]], "relaxed_in": "r²SCAN", "starting_structure": "a calculated one from the Open Quantum Materials Database"}, "values": {"host_band_gap_eV": 1.02, "stable_charges": [0, -1], "transition_levels": [{"charges": "0/-1", "above_valence_band_eV": 0.04, "below_conduction_band_eV": 0.98, "kind": "shallow acceptor"}], "formation_energy_with_fermi_level_at_valence_band_top_eV": {"0": 3.05, "-1": 3.1}, "formation_energy_with_fermi_level_in_mid_gap_eV": 2.59, "growth_for_these_energies": {"favours_the_defect": "most", "chemical_potentials_from_elements_at_0_K_eV": {"N": -1.03, "S": -0.71}, "in_equilibrium_with": ["the phases into which the crystal would decompose, in its place", "elemental Ge", "N₂ gas at 1000 K and 1 bar", "solid GeSe₂ from the Materials Project", "solid Cu₅Ge₂S₇ (structure by analogy)", "solid Cu₅Ge₂Se₇ (structure by analogy)"]}}, "ground_state": {"method": "r²SCAN", "program": "our DFT code", "energy_above_hull_meV_per_atom": 9, "magnetic_order": "none"}, "notes_on_the_results": {"notes": ["Charges from +1 to −1 were calculated, in a supercell of 48 atoms whose images lie 10.5 Å apart. There, at one mean-value k-point, away from Γ, VASP relaxed ten defect structures with PBEsol, and then, with r²SCAN, the best at each charge that the defect held. A relaxation stops, often at its first step in the second functional, once it is predicted to gain under 4 meV more in the first or 8 meV in the second, and that gain is counted. One that runs out of steps may have up to 50 meV left. The size correction (after Kumagai and Oba) uses a static permittivity of 11.6 to 12.0 by axis, from our DFT code's perturbation theory with r²SCAN. That functional gives this crystal a direct gap of only 0.30 eV, so the permittivity is a rough one, from a coarse k-mesh that avoids the points of high symmetry.", "Aligned by the mean electrostatic potential, HSE06's valence-band top lies 0.56 eV below r²SCAN's, and its conduction-band bottom 0.15 eV above r²SCAN's, whose gap is 0.31 eV with the supercell's settings. Unless it is said below, a deep level stays put while those edges move, so its depth changes by that edge's shift.", "The level (0/−1) is shallow: no deeper state of its hole was found by a search that began in PBEsol, and a hydrogen-like model with a calculated band mass of 0.44 free-electron masses binds it by roughly 0.043 eV.", "At a charge of −1, it has 1 Ge at 1.83 Å, 2 Cu at 1.96 Å and 1 Cd at 2.23 Å, where S had 2 Cu at 2.27 Å, 1 Ge at 2.28 Å and 1 Cd at 2.57 Å.", "These energies put the crystal 9 meV per atom above its competing phases of other formulas, which is within the functional's error, so it is taken as level with them, which narrows the chemical potentials' range or fixes them.", "These numbers aren't settled, and are only for information. With the Fermi level at the valence-band top, the formation energy came out at 7.69 eV at a charge of +1."]}, "run_times": {"this_property": ["Our DFT code, r²SCAN single point (8 atoms, 60 k-points): 16 s on 4 vCPUs (Intel Xeon Platinum 8175M).", "Our DFT code, HSE06 single point with band energies (8 atoms, 80 k-points, bands at 1 k-point): 80 s on 16 vCPUs (AMD EPYC).", "Our DFT code, r²SCAN single point with band energies (8 atoms, 5×5×5 k-mesh, bands at 4 k-points): 15 s on 4 vCPUs (AMD EPYC).", "Our DFT code, r²SCAN DFPT permittivity and Born charges with their ground state (8 atoms, 48 k-points): 2.5 min on 16 vCPUs (AMD EPYC).", "Our DFT code, r²SCAN DFPT Γ-point phonons with their ground state (8 atoms, 48 k-points): 15 min on 16 vCPUs (AMD EPYC).", "pydefect, finite-size charge corrections, 9 runs: 2 s each on 4 vCPUs (AMD EPYC), summing to 18 s.", "Its runs, timed or not, include those on the perfect crystal, and any on an element, but not those behind its hull of competing phases."]}}